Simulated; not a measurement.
{"formula": "K2UNp2S6", "space_group": "C2/m", "property": "electric field gradients and quadrupole couplings", "method": {"name": "r²SCAN+rVV10", "program": "dft", "known_error": "In our tests on 74 crystals, none a known magnet or with a U, 83 quadrupole couplings lay typically 10% from the measured ones, but small ones can be far off, and in four salts with nearly degenerate d orbitals Fe's Mössbauer splittings were mostly 1.6 to 3 times too large."}, "notes": ["The gradients are for atoms at rest. Vzz is the tensor's principal value of largest size. A coupling is the size of eQVzz/h, for the isotope's tabulated quadrupole moment Q (Stone, IAEA, INDC(NDS)-0833, 2021). A site's number counts its element's sites in the structure's order.", "Spin–orbit coupling is left out, which can move the gradients at and beside U and Np. In our tests it moved some heavy elements' by next to nothing, and Bi's in Bi₂Se₃ by over half.", "The remaining notes are on the crystal's structure and ground state.", "A partly filled 5f shell has several states in r²SCAN, and a calculation can end in one that is up to 0.1 eV per atom above the lowest, with another gap and another ranking of the magnetic orders.", "The ground state's moments on uranium and neptunium are the spins alone, without the orbital moments that spin–orbit coupling brings. The real moments on uranium and neptunium, and their order, may be quite different, or they may vanish.", "r²SCAN puts the filled 5f levels of uranium and neptunium too high and the empty ones too low, so the real gap may be much wider than r²SCAN's.", "r²SCAN+rVV10 can choose the wrong magnetic order, or give one to a crystal that really has none."], "caution": "Some of these results are doubtful; see the notes after them.", "values": {"sites": {"K": {"Vzz_1e21_V_per_m2": -1.41, "asymmetry": 0.01, "isotope": "39K", "quadrupole_coupling_size_MHz": 2.06, "highest_NQR_line_MHz": 1.03}, "U": {"Vzz_1e21_V_per_m2": null}, "Np": {"Vzz_1e21_V_per_m2": null}, "S1": {"Vzz_1e21_V_per_m2": -0.78, "asymmetry": 0.79, "isotope": "33S", "quadrupole_coupling_size_MHz": 1.31, "highest_NQR_line_MHz": 0.72}, "S2": {"Vzz_1e21_V_per_m2": -0.72, "asymmetry": 0.36, "isotope": "33S", "quadrupole_coupling_size_MHz": 1.21, "highest_NQR_line_MHz": 0.62}}}, "structure": {"cell": {"a": 7.103, "b": 12.311, "c": 7.703, "beta": 107.95}, "sites": [["K", "4g", 0, 0.1687, 0], ["U", "2c", 0, 0, 0.5], ["Np", "4h", 0, 0.3337, 0.5], ["S", "4i", 0.2527, 0, 0.3004], ["S", "8j", 0.2287, 0.1647, 0.7004]], "relaxed_in": "r²SCAN+rVV10", "starting_structure": "a calculated one from the Alexandria database"}, "ground_state": {"method": "r²SCAN+rVV10", "program": "dft", "energy_above_hull_meV_per_atom": 41, "magnetic_order": "ferrimagnetic", "kind_of_order_is_decided_in_this_method": false}, "notes_on_the_results": {"notes": ["In 10²¹ V/m², Vzz comes out as −5.51 (asymmetry 0.96) at U and +20.9 (asymmetry 0.01) at Np. That isn't given as a value, since the f shell may be partly filled, and this calculation can't be relied on for which of its orbitals are filled.", "Among the atoms of K, Vzz lies along 2 different directions.", "The gradients are those of the magnetic state, whose order, uneven filling of the orbitals or slight distortion can give a site a gradient or an asymmetry that the structure's symmetry forbids. Where it makes a site's atoms differ, the largest is given. Vzz runs from −1.41 to −1.36 at K and from +19.0 to +20.9 at Np. An NQR line leaves out the hyperfine field of that order, which would split it.", "Where the asymmetry is near 1, Vzz's sign and axis say little.", "The remaining notes are on the crystal's structure and ground state.", "The magnetic order is undecided, since most of the net moment is that of U spins, alone or in chains or layers, on which the other spins' couplings largely cancel, and no order was obtained that differs only in that these alternate."]}, "run_times": {"this_property": ["r²SCAN+rVV10 single point with electric field gradients (11 atoms, 160 k-points, spin-polarised): 7.3 min on 16 vCPUs (Intel Xeon)."]}}